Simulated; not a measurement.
{"material": "amorphous As₂₉Te₅₆Se₁₅", "family": "infrared chalcogenide glasses", "design": {"base": "Te", "second": "As", "second_percent": 29, "third": "Se", "third_percent": 15, "fourth": null, "fourth_percent": 0}, "nominal_atomic_percent": {"As": 29.0, "Se": 15.0, "Te": 56.0}, "method": "One cell of this glass, which learned potentials quenched from the melt and DFT then relaxed. One cell's values scatter about the glass's. The melts were cooled under a load, which was chosen to bring six trial glasses near their measured densities. So fast a quench leaves more disorder than a real glass has, and the composition may really crystallise or unmix. VASP then calculated the cells in r²SCAN+rVV10 at one k-point, without spin. A learned potential proposes how the ions follow a strain or a field, and directions in which it slides are pinned. That can leave one cell's modulus a fifth too high. The moduli are Voigt's averages, an upper bound. Neighbours are counted within 0.4 Å of the sum of their covalent radii but not across four-membered rings, and their means are over the atoms. The mean bond length averages each kind of bond's median. The formation energy is from the elements' crystals and molecules, with no correction. The electrons' responses are plain r²SCAN's. The spectrum is of independent electrons on a finer mesh, with the empty bands raised by HSE06's shift. Tauc's line is fitted where α is 100,000 to 400,000 per cm. The index is at 1550 nm, from that spectrum alone. The index leaves out the defects' absorption, below the Tauc gap or under 0.25 eV in r²SCAN. A nearly gapless cell's index can be a fifth from the others'.", "check_against_measurements": {"summary": "Against measurements on chalcogenide films and glasses, this method's mean error, and its root-mean-square error in a change, were: density 3% low and 4% (32 cases, and 1 with no value); Young's modulus 14% low and 20% (32 cases); index 7% high and 11% (18 cases); dielectric constant κ 4% high and 24% (8 cases, and 2 with no value); Tauc gap 22% low and 29% (27 cases). Over amorphous materials of all sorts, they were 1% high and 2% for 50 bond lengths, and 1% high and 13% for 53 coordination numbers. Between like materials the Tauc gap did no better than predicting no change. There were too few cases to judge dielectric constant κ. No formation energy or thermal conductivity was compared.", "properties": {"density": {"bar": "met", "least_change_taken_as_resolved": "10%"}, "Young's modulus": {"bar": "missed, with an error in a change of 20%, against a bar of 13% and 44% for predicting no change", "least_change_taken_as_resolved": "22%"}, "refractive index": {"bar": "missed, with an error in a change of 11%, against a bar of 3.5% and 22% for predicting no change", "least_change_taken_as_resolved": "13%"}, "mean bond length": {"bar": "missed, with an error in a change of 2.7% among films, against a bar of 2% and 22% for predicting no change", "least_change_taken_as_resolved": "4%"}, "mean coordination number": {"bar": "missed, with an error in a change of 13% (15% among films), against a bar of 10% and 69% for predicting no change", "least_change_taken_as_resolved": "17%"}}, "failed": {"Tauc gap, between like materials": "an error in a change of 29%, against a bar of 9% and 24% for predicting no change"}}, "atoms_in_the_cell": {"As": 28, "Se": 15, "Te": 55}, "density_g_per_cm3": 5.213, "youngs_modulus_gpa": 17.223, "mean_coordination": 2.286, "mean_bond_length_angstrom": 2.635, "formation_energy_ev_per_atom": 0.092, "refractive_index": 4.068, "tauc_gap_ev": 0.777, "bulk_modulus_gpa": 13.563, "shear_modulus_gpa": 6.684, "hse06_gap_between_levels_at_gamma_ev": 0.688, "failures": ["It gave no response to a field. Its ε∞ was very uneven or far too large, as a level in the gap can make it, and is left out."], "structure_from_the_learned_potential": {"cubic_cell_side_angstrom": 14.708, "positions_angstrom": {"As": [[6.214, 7.505, 0.71], [7.803, 3.347, 8.249], [14.009, 14.603, 10.234], [9.256, 1.432, 1.113], [1.172, 10.666, 13.531], [11.958, 6.87, 9.656], [6.03, 10.853, 7.136], [8.787, 0.341, 10.593], [2.556, 2.965, 14.095], [13.148, 9.635, 1.392], [1.614, 1.715, 2.655], [1.805, 4.462, 5.72], [8.408, 5.998, 5.297], [9.377, 8.895, 7.305], [5.66, 4.525, 13.107], [6.993, 9.982, 12.672], [14.393, 8.37, 11.536], [0.864, 3.967, 8.017], [14.359, 2.31, 10.574], [5.372, 10.666, 9.538], [4.542, 4.922, 9.014], [9.975, 11.236, 2.561], [5.133, 2.574, 9.542], [10.545, 13.56, 3.145], [8.315, 14.538, 2.792], [14.101, 2.608, 13.006], [1.442, 12.259, 4.008], [14.571, 10.832, 11.397]], "Se": [[1.024, 13.866, 11.767], [8.979, 1.228, 8.339], [7.557, 10.117, 10.305], [5.267, 6.442, 2.628], [9.446, 4.346, 6.82], [11.98, 8.435, 11.524], [7.357, 5.598, 14.443], [10.231, 7.542, 5.519], [12.034, 10.273, 3.461], [4.391, 8.402, 9.446], [4.795, 3.239, 0.24], [9.675, 7.431, 9.22], [3.875, 10.714, 6.164], [8.151, 11.967, 13.355], [0.341, 8.405, 13.886]], "Te": [[11.482, 10.432, 7.621], [2.016, 0.326, 0.478], [5.756, 0.35, 13.186], [2.99, 2.093, 11.02], [6.439, 7.363, 6.503], [1.372, 4.074, 1.523], [1.174, 6.509, 8.817], [11.381, 10.552, 14.319], [1.928, 7.059, 6.181], [10.028, 4.958, 2.475], [4.821, 13.54, 0.695], [9.12, 12.86, 6.39], [4.514, 10.955, 12.738], [14.054, 13.724, 3.45], [1.687, 10.616, 9.495], [11.95, 2.783, 9.711], [12.468, 6.374, 1.509], [8.229, 1.546, 4.772], [13.208, 14.633, 5.9], [0.959, 1.109, 6.529], [9.787, 8.298, 14.114], [11.118, 14.19, 0.659], [8.499, 8.157, 1.875], [0.031, 12.024, 7.751], [7.165, 11.764, 0.978], [8.708, 4.56, 10.559], [4.401, 13.948, 3.972], [13.025, 3.924, 7.315], [8.306, 10.883, 4.601], [0.462, 10.157, 5.267], [11.33, 2.508, 2.27], [1.21, 8.534, 2.894], [13.287, 8.327, 7.907], [13.341, 6.834, 4.114], [2.419, 5.088, 12.13], [7.579, 2.739, 12.406], [6.459, 6.339, 10.154], [2.982, 14.059, 10.128], [5.275, 4.677, 6.453], [14.212, 5.221, 12.667], [11.442, 2.521, 13.063], [7.481, 3.421, 2.914], [14.249, 4.229, 4.314], [6.335, 13.951, 10.607], [4.963, 8.672, 3.943], [11.213, 5.258, 13.289], [6.542, 13.47, 7.337], [4.267, 1.872, 7.165], [12.192, 13.839, 11.99], [10.366, 12.986, 10.109], [14.286, 11.991, 0.515], [3.41, 9.95, 1.933], [2.487, 13.359, 6.272], [4.116, 1.907, 3.601], [3.593, 8.468, 11.966]]}}, "structure_relaxed_by_dft": {"cubic_cell_side_angstrom": 14.86, "positions_angstrom": {"As": [[6.14, 7.587, 0.617], [8.089, 2.753, 7.517], [14.198, 0.106, 10.532], [9.168, 1.255, 1.134], [1.148, 10.894, 13.736], [11.983, 7.086, 9.922], [6.163, 10.834, 7.313], [8.961, 0.358, 10.586], [2.49, 2.978, 14.178], [13.298, 9.828, 1.582], [1.436, 1.78, 2.556], [1.95, 4.627, 5.689], [8.933, 6.04, 5.276], [9.477, 9.103, 7.497], [5.544, 4.628, 13.062], [7.027, 10.107, 12.981], [14.383, 8.677, 11.712], [1.064, 4.048, 8.006], [14.554, 2.534, 10.861], [5.428, 10.72, 9.721], [4.562, 4.83, 8.803], [10.05, 11.316, 2.727], [5.264, 2.484, 9.343], [10.634, 13.658, 3.234], [8.389, 14.722, 3.092], [14.083, 2.872, 13.289], [1.527, 12.137, 4.3], [14.665, 11.154, 11.642]], "Se": [[1.121, 14.208, 12.001], [9.561, 0.84, 8.291], [7.572, 10.121, 10.579], [5.329, 6.357, 2.495], [9.789, 4.387, 6.989], [11.959, 8.778, 11.668], [7.253, 5.759, 14.329], [10.468, 7.811, 5.686], [12.159, 10.436, 3.607], [4.34, 8.507, 9.572], [4.781, 3.298, 0.076], [9.712, 7.49, 9.294], [4.065, 10.737, 6.283], [8.326, 12.049, 13.659], [0.279, 8.647, 14.033]], "Te": [[11.59, 10.592, 7.911], [1.848, 0.571, 0.224], [6.112, 0.408, 13.284], [3.212, 1.992, 10.871], [6.848, 7.197, 6.348], [1.374, 4.156, 1.449], [1.007, 6.437, 9.121], [11.578, 10.676, 14.655], [1.788, 7.258, 5.917], [9.988, 5.059, 1.986], [5.014, 13.611, 0.39], [9.317, 13.008, 6.497], [4.528, 11.024, 13.021], [14.425, 13.74, 3.581], [1.704, 10.934, 9.863], [12.241, 3.177, 9.874], [12.613, 6.278, 1.603], [9.025, 1.846, 4.807], [13.624, 14.698, 6.045], [1.27, 1.117, 6.626], [9.904, 8.485, 14.231], [11.021, 14.254, 0.678], [8.464, 8.236, 1.754], [0.088, 12.409, 8.001], [7.292, 12.055, 1.11], [8.49, 4.332, 10.063], [4.294, 14.116, 3.774], [13.386, 3.719, 7.322], [8.466, 10.931, 4.79], [0.226, 10.517, 5.914], [11.262, 2.617, 1.992], [0.787, 8.101, 3.465], [13.304, 8.418, 8.082], [12.977, 6.193, 4.392], [1.909, 5.425, 11.564], [7.559, 3.011, 12.351], [6.385, 6.303, 9.981], [3.052, 14.064, 10.32], [5.584, 4.602, 6.316], [14.259, 5.491, 12.915], [11.409, 2.825, 13.218], [7.496, 3.559, 3.3], [14.617, 3.976, 4.336], [6.523, 14.104, 10.653], [4.948, 8.569, 3.859], [11.08, 5.509, 13.557], [6.718, 13.463, 7.401], [4.403, 1.754, 6.967], [12.364, 14.306, 12.291], [10.502, 13.07, 10.703], [14.449, 12.169, 0.66], [2.964, 9.516, 2.209], [2.777, 13.529, 6.265], [3.944, 1.921, 3.385], [3.744, 8.528, 12.156]]}}, "run_times": ["melt and quench on a learned NEP in LAMMPS, and an anneal on PET-MAD-S 1.6, 6 runs (98 to 102 atoms): 650 to 714 s each on 4 vCPUs (Intel Xeon).", "r²SCAN+rVV10 relaxation in VASP, 6 runs (98 to 102 atoms): 644 to 2,000 s each on 16 vCPUs (AMD EPYC, Intel Xeon).", "r²SCAN response to a field in VASP, with no result, 2 runs: 68 to 91 s each on 16 vCPUs (AMD EPYC, Intel Xeon).", "r²SCAN+rVV10 elastic constants in VASP, 6 runs (98 to 102 atoms): 696 to 1,635 s each on 16 vCPUs (AMD EPYC, Intel Xeon).", "HSE06 levels in VASP, 4 runs (98 to 102 atoms): 126 to 335 s each on 16 vCPUs (AMD EPYC, Intel Xeon).", "r²SCAN optical spectrum in VASP, 4 runs (98 to 102 atoms): 412 to 1,110 s each on 16 vCPUs (AMD EPYC, Intel Xeon).", "r²SCAN response to a field in VASP, 2 runs (98 to 102 atoms): 4,393 to 6,372 s each on 16 vCPUs (AMD EPYC).", "r²SCAN+rVV10 force constants in VASP, 2 runs (98 to 102 atoms): 726 to 927 s each on 16 vCPUs (AMD EPYC)."]}